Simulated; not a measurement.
{"what": "the Mo 3d XPS line, atom by atom", "series": ["the Mo 3d line in this stack, by the atom's bonds and depth, with typical atoms of the commonest and the most unlike bondings", "the Mo 3d line of Mo in each bonding at an interface, from that of the Mo electrode there, by the stack"], "stack": "monoclinic HfO₂(010) between Mo(110) electrodes", "model": "The clean cell has 243 atoms and an area of 107 Å², with sides of 10.6 and 10.2 Å. It repeats the electrode and the oxide with no vacuum, so it's a shorted capacitor with two interfaces, whose outer planes of metal are 21.0 Å apart. The electrode is 5 atomic planes of bcc Mo(110). It's strained by +2.5% and −1.0% in the plane, to fit the oxide, which has r²SCAN's lattice. The oxide has its exact formula, with no further oxygen for the electrode. From interface 1 to 2, its planes of 8 cations have 8, 16, 16, 16, 16, 16, 16 and 8 O atoms before, between and after them. The learned potential PET-MAD annealed its faces from 2200 K, with springs that kept the electrode whole and the layers from mixing. r²SCAN took the lowest of 3 such stacks, tried 14 local disturbances on it (none of the last round lowered it by over 0.06 eV), and relaxed its atoms and period. It is one model, and a real interface has many structures.", "method": "XPS binding energies by ΔSCF in VASP 6.6.1, with plane waves to 420 eV and PAW potentials, in the meta-GGA r²SCAN, the meta-GGA LAK and the GGA PBEsol, each self-consistent. A binding energy is the total energy with one core electron taken from one atom, less the ground state's, with the atoms held. The valence electrons relax about the hole. The hole is spherical and has no spin, and the other core electrons are frozen, so there are no multiplets, spin–orbit splittings, satellites or widths. The structures were relaxed beforehand in our DFT code's r²SCAN. The runs have the one k-point (¼, ¼, 0), 0.2 eV of Gaussian smearing and no spin. The electron goes to the Fermi level, so the cell stays neutral. The hole's periodic images are removed by this study's own model of a Gaussian charge between grounded plates, with the oxide's calculated optical permittivity. The metal's electrons screen the hole, partly on its own atom, whose gain is counted in the bands within about 1 eV of the Fermi level. Holes are made only in the metal and within about 5.5 Å of it, since in so small a cell a further one and its images can pull the oxide's conduction band down to the Fermi level. The PAW files are Hf_sv_GW, Mo_sv and O. Where mixing didn't settle, a run went on by direct minimisation, and any error from FEXCP is that first try's.", "known_errors": "Against measurements, this study's HSE06 values (r²SCAN's at metals) were off on average by 0.32 eV (28.4%) in 55 shifts of atoms at interfaces or defects (with the right sign in 50 of the 51 of 0.3 eV or more), 0.33 eV (12.1%) in 16 shifts between layers (with the right sign in 16 of the 16 of 0.3 eV or more) and 0.42 eV (42% of a typical shift of 1 eV) in 38 lines counted from another element's or from a metal's Fermi level. Our marks are 25% with nine right signs in ten for each of the first two groups, and 0.5 eV for the third. By those, the first misses. Without GeO₂'s values, whose miss led us to change Ge's PAW file, the first group was 0.29 eV (26.6%) off, and the first misses. 49 more measured values have no calculated one. A measured peak's assignment to a bonding is itself often inferred, and some were measured on another shell, as Ga's and Ge's 3d. As a test of the frozen core, HSE06's shifts between gas molecules were set against all-electron ΔSCF in PySCF: Mo 3d was, in one shift, 0.33 eV (7%) too large. The oxide's binding energies include this model's interface dipole, and are probably too high: against 18 measurements, such stacks' barriers for electrons in our DFT code's HSE06 were 0.8 eV off on average (25%) with oxidised interfaces and 1.3 eV (42%) with stoichiometric ones, mostly too low. In r²SCAN, in two stacks on Ru, a 4 × 4 mesh of k-points lowered the metal's line by 0.12 to 0.13 eV, which can be most of a metal atom's shift, and six of the oxide's by up to 0.06 eV (6% of a shift of 1 eV). In four stacks, twice the area moved eight of the oxide's lines by −0.07 to +0.12 eV. It raised most those whose hole draws part of an electron into the oxide, as happens where the barrier is low. ", "conventions": "A shift is positive where the binding energy is higher, and counts from a layer's mean line in the clean stack: Mo 3d from that of the electrode. A mean line is that of the layer's regular inner atoms, with their mean initial state and the mean screening of up to three of them. In the oxide they are those 3 to 5.5 Å from the metal, which screens them more than it would a thick film, and so unevenly that this zero is uncertain by a few tenths of an eV. A shift's initial-state part is that of the core's Kohn–Sham level in the ground state, and its final-state part is the rest, which comes from how the hole is screened. Each binding energy is calculated as a difference from the same line in a gas, and put on an absolute scale by the measured Mo 3d₅/₂ at 233.9 eV in Mo(C₅H₅)₂H₂ (as given in Wiebelhaus, Inorg. Chem.). A shift uses no measured value. Bader charges are our DFT code's, in r²SCAN, without the hole. Atoms keep their numbers in the clean stack. A depth counts from the plane that divides two layers, which an interface's own atoms can lie on either side of.", "mean_lines": [{"line": "Mo 3d", "layer": "electrode", "inner_atoms": 15, "of_which_a_hole_counts_in_the_mean": 1, "shift_eV": "the zero", "Mo 3d₅/₂ binding energy from the Fermi level, eV": {"r²SCAN": 228.13, "LAK": 228.18, "PBEsol": 228.18}, "standard_deviation_of_their_initial_state_shifts_in_PBEsol_eV": 0.02}], "atoms_with_a_hole": [{"atom": "Mo38", "place": "4.4 Å into the electrode from the electrode's outer plane at interface 1", "bonds_angstrom": {"Mo25": 2.667, "Mo45": 2.699, "Mo39": 2.704, "Mo58": 2.715, "Mo28": 2.734, "Mo55": 2.736, "Mo34": 2.796, "Mo42": 2.799, "Mo30": 3.114, "Mo22": 3.139, "Mo52": 3.154, "Mo41": 3.18, "Mo60": 3.182, "Mo43": 3.189}, "bader_charge": 0.0, "Mo 3d shift, eV": {"r²SCAN": -0.01, "LAK": -0.01, "PBEsol": 0.0}, "parts_of_PBEsol's_shift_eV": {"initial_state": 0.0, "final_state": 0.0}, "Mo 3d₅/₂ binding energy from the Fermi level, eV": {"r²SCAN": 228.13, "LAK": 228.17, "PBEsol": 228.18}}, {"atom": "Mo54", "place": "2.2 Å into the electrode from the electrode's outer plane at interface 1", "bonds_angstrom": {"Mo66": 2.544, "Mo71": 2.665, "Mo53": 2.678, "Mo36": 2.679, "Mo41": 2.686, "Mo48": 2.707, "Mo57": 2.75, "Mo51": 2.815, "Mo40": 3.098, "Mo37": 3.125, "Mo58": 3.18, "Mo50": 3.183, "Mo67": 3.254}, "bader_charge": 0.02, "Mo 3d shift, eV": {"r²SCAN": -0.03, "LAK": -0.01, "PBEsol": -0.05}, "parts_of_PBEsol's_shift_eV": {"initial_state": -0.07, "final_state": 0.02}, "Mo 3d₅/₂ binding energy from the Fermi level, eV": {"r²SCAN": 228.1, "LAK": 228.17, "PBEsol": 228.13}}, {"atom": "Mo68", "place": "in the electrode's outer plane at interface 1", "bonds_angstrom": {"Mo58": 2.567, "Mo69": 2.644, "Mo55": 2.654, "Mo75": 2.713, "Mo64": 2.804, "Mo72": 3.014, "Mo52": 3.061, "Mo60": 3.106, "Mo73": 3.194, "Hf85": 3.317}, "bader_charge": 0.02, "Mo 3d shift, eV": {"r²SCAN": -0.31, "LAK": -0.32, "PBEsol": -0.28}, "parts_of_PBEsol's_shift_eV": {"initial_state": -0.1, "final_state": -0.18}, "Mo 3d₅/₂ binding energy from the Fermi level, eV": {"r²SCAN": 227.83, "LAK": 227.86, "PBEsol": 227.9}}, {"atom": "Mo71", "place": "in the electrode's outer plane at interface 1", "bonds_angstrom": {"O76": 2.151, "O77": 2.349, "Mo58": 2.646, "Mo54": 2.665, "Mo64": 2.817, "Mo70": 2.819, "Mo57": 3.049, "Mo48": 3.082}, "bader_charge": 0.34, "Mo 3d shift, eV": {"r²SCAN": -0.07, "LAK": -0.09, "PBEsol": -0.04}, "parts_of_PBEsol's_shift_eV": {"initial_state": 0.17, "final_state": -0.21}, "Mo 3d₅/₂ binding energy from the Fermi level, eV": {"r²SCAN": 228.07, "LAK": 228.09, "PBEsol": 228.14}}, {"atom": "Mo70", "place": "in the electrode's outer plane at interface 1", "bonds_angstrom": {"O82": 2.066, "Mo74": 2.573, "Mo69": 2.641, "Mo66": 2.768, "Mo71": 2.819, "Mo57": 2.82, "Mo53": 2.836, "Mo56": 3.116, "Mo65": 3.116, "Mo75": 3.182}, "bader_charge": 0.28, "Mo 3d shift, eV": {"r²SCAN": 0.07, "LAK": 0.08, "PBEsol": 0.05}, "parts_of_PBEsol's_shift_eV": {"initial_state": 0.19, "final_state": -0.14}, "Mo 3d₅/₂ binding energy from the Fermi level, eV": {"r²SCAN": 228.21, "LAK": 228.26, "PBEsol": 228.24}}, {"atom": "Mo15", "place": "in the electrode's outer plane at interface 2", "bonds_angstrom": {"O242": 2.319, "Mo14": 2.574, "Mo11": 2.725, "Mo30": 2.765, "Mo27": 2.774, "Mo8": 2.818, "Mo10": 3.091, "Mo29": 3.157, "Mo28": 3.19, "Hf232": 3.455}, "bader_charge": -0.04, "Mo 3d shift, eV": {"r²SCAN": -0.15, "LAK": -0.15, "PBEsol": -0.14}, "parts_of_PBEsol's_shift_eV": {"initial_state": -0.01, "final_state": -0.13}, "Mo 3d₅/₂ binding energy from the Fermi level, eV": {"r²SCAN": 227.99, "LAK": 228.03, "PBEsol": 228.04}}, {"atom": "Mo1", "place": "in the electrode's outer plane at interface 2", "bonds_angstrom": {"O236": 2.18, "O241": 2.237, "Mo16": 2.641, "Mo7": 2.641, "Mo13": 2.729, "Mo19": 2.752, "Mo4": 2.901, "Mo18": 3.108, "Mo17": 3.142, "Mo12": 3.218}, "bader_charge": 0.45, "Mo 3d shift, eV": {"r²SCAN": 0.13, "LAK": 0.11, "PBEsol": 0.14}, "parts_of_PBEsol's_shift_eV": {"initial_state": 0.34, "final_state": -0.2}, "Mo 3d₅/₂ binding energy from the Fermi level, eV": {"r²SCAN": 228.26, "LAK": 228.29, "PBEsol": 228.32}}, {"atom": "Mo4", "place": "in the electrode's outer plane at interface 2", "bonds_angstrom": {"O243": 2.158, "Mo5": 2.613, "Mo22": 2.692, "Mo8": 2.7, "Mo18": 2.701, "Mo1": 2.901, "Mo19": 3.107, "Mo28": 3.118, "Mo9": 3.133}, "bader_charge": 0.08, "Mo 3d shift, eV": {"r²SCAN": -0.19, "LAK": -0.19, "PBEsol": -0.17}, "parts_of_PBEsol's_shift_eV": {"initial_state": -0.05, "final_state": -0.12}, "Mo 3d₅/₂ binding energy from the Fermi level, eV": {"r²SCAN": 227.95, "LAK": 227.99, "PBEsol": 228.02}}, {"atom": "Mo9", "place": "in the electrode's outer plane at interface 2", "bonds_angstrom": {"Mo8": 2.594, "Mo22": 2.682, "Mo26": 2.713, "Mo10": 2.728, "Mo5": 2.731, "Mo13": 2.778, "Hf234": 2.965, "Mo23": 3.104, "Mo25": 3.125, "Mo4": 3.133, "Mo14": 3.26, "Hf229": 3.552}, "bader_charge": -0.34, "Mo 3d shift, eV": {"r²SCAN": -0.36, "LAK": -0.35, "PBEsol": -0.34}, "parts_of_PBEsol's_shift_eV": {"initial_state": -0.27, "final_state": -0.07}, "Mo 3d₅/₂ binding energy from the Fermi level, eV": {"r²SCAN": 227.78, "LAK": 227.83, "PBEsol": 227.85}}], "agreement_of_the_functionals_on_those_shifts": {"margin": 0.1, "all methods": {"on_each_atom's_sign": {"agree": 5, "disagree": 0, "too_close_to_tell": 4}, "on_each_pair's_order": {"agree": 24, "disagree": 0, "too_close_to_tell": 12}}, "LAK against r²SCAN": {"on_each_atom's_sign": {"agree": 5, "disagree": 0, "too_close_to_tell": 4}, "on_each_pair's_order": {"agree": 26, "disagree": 0, "too_close_to_tell": 10}, "mean_difference": -0.00111, "mean_absolute_difference_as_percent_of_the_mean_size": 6.8, "mean_absolute_difference_in_changes_between_atoms_as_percent_of_their_mean_size": 8.1}, "PBEsol against r²SCAN": {"on_each_atom's_sign": {"agree": 5, "disagree": 0, "too_close_to_tell": 4}, "on_each_pair's_order": {"agree": 25, "disagree": 0, "too_close_to_tell": 11}, "mean_difference": 0.01, "mean_absolute_difference_as_percent_of_the_mean_size": 12.9, "mean_absolute_difference_in_changes_between_atoms_as_percent_of_their_mean_size": 10.6}}, "PBEsol's initial-state shifts of all the Mo atoms, with no hole": [{"layer": "electrode", "bonded_to": "ten Mo and two Hf", "atoms": 3, "mean_eV": -0.26, "range_eV": [-0.27, -0.23]}, {"layer": "electrode", "bonded_to": "nine Mo and one Hf", "atoms": 1, "mean_eV": -0.1}, {"layer": "electrode", "bonded_to": "ten Mo and one Hf", "atoms": 1, "mean_eV": -0.2}, {"layer": "electrode", "bonded_to": "nine Mo, one Hf and one O", "atoms": 1, "mean_eV": 0.05}, {"layer": "electrode", "bonded_to": "eight Mo, one Hf and one O", "atoms": 1, "mean_eV": -0.01}, {"layer": "electrode", "bonded_to": "13 Mo", "atoms": 1, "mean_eV": -0.07}, {"layer": "electrode", "bonded_to": "14 Mo", "atoms": 44, "mean_eV": -0.02, "range_eV": [-0.09, 0.03]}, {"layer": "electrode", "bonded_to": "ten Mo and one O", "atoms": 6, "mean_eV": 0.17, "range_eV": [0.04, 0.31]}, {"layer": "electrode", "bonded_to": "nine Mo and one O", "atoms": 9, "mean_eV": -0.04, "range_eV": [-0.18, 0.19]}, {"layer": "electrode", "bonded_to": "eight Mo and one O", "atoms": 2, "mean_eV": -0.1, "range_eV": [-0.15, -0.05]}, {"layer": "electrode", "bonded_to": "eight Mo and two O", "atoms": 5, "mean_eV": 0.32, "range_eV": [0.21, 0.44]}, {"layer": "electrode", "bonded_to": "six Mo and two O", "atoms": 1, "mean_eV": 0.17}], "median minutes for one hole on 32 CPUs, with each functional starting from the last one's orbitals": {"PBEsol": 14.2, "r²SCAN": 9.0, "LAK": 15.1}, "run_times": ["single points of the ground state in VASP, in PBEsol, then r²SCAN, then LAK (243 atoms): 4,722 s on 32 vCPUs (AMD EPYC).", "single points with a core hole in VASP, in PBEsol, then r²SCAN, then LAK, 9 runs (243 atoms): 1,309 to 4,204 s each on 32 vCPUs (AMD EPYC, Intel Xeon)."]}